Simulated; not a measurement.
{"formula": "FeCr2Se4", "space_group": "C2/m", "property": "infrared spectrum", "method": {"name": "r²SCAN, from the harmonic vibrations at Γ and the Born charges, with those charges from Berry phases, and with the electronic permittivity in PBEsol+U (U = 2.8 eV on Cr and 3.5 eV on Fe)", "program": "dft", "known_error": "In our tests of r²SCAN on 200 measured infrared and Raman lines of 41 crystals, half of the frequencies were within 1.6% and nine in ten within 7%, soft ones worst, but no intensity was compared with a measurement; none of those tests was on a magnet."}, "notes": ["By symmetry, the optical modes are 6Ag + 3Bg, seen in Raman spectra alone; and 3Au + 6Bu, seen in infrared spectra alone.", "Only a few kinds of bond are examined in naming a mode's motion, so it may also stretch others.", "The lines are at their harmonic, transverse frequencies. Stability away from Γ wasn't calculated. Intensities are areas, averaged over directions and for a mole of the formula as it's written. A relative one has the largest as 100, and is null where symmetry forbids the line. Brackets give the direction of the field that is absorbed. Only the main shares of the kinetic energy are given.", "The remaining notes are on the crystal's structure and ground state.", "r²SCAN's large moments can open a gap in a chalcogenide or pnictide of Fe, Co or Ni that is really a metal, as FeSe is, though a real gap may also be over twice as wide.", "r²SCAN can choose the wrong magnetic order, or give one to a crystal that really has none."], "caution": "Some of these results are doubtful; see the notes after them.", "structure": {"cell": {"a": 13.468, "b": 3.65, "c": 6.29, "beta": 118.41}, "sites": [["Fe", "2a", 0, 0, 0], ["Cr", "4i", 0.2563, 0, 0.2374], ["Se", "4i", 0.1228, 0, 0.7909], ["Se", "4i", 0.3643, 0, 0.7028]], "relaxed_in": "r²SCAN", "starting_structure": "a calculated one from the Materials Project"}, "values": {"infrared_active_lines": 9, "strongest_line_cm-1": 251, "its_intensity_km_per_mol": 461, "total_intensity_km_per_mol": 1313, "highest_polar_longitudinal_frequency_cm-1": 287, "lines": [{"frequency_cm-1": 94, "symmetry": "Au (∥ b)", "relative_intensity": 3, "raman_active": false, "kinetic_energy": "Fe 76%, Se 16%", "motion": "stretches Fe–Se"}, {"frequency_cm-1": 108, "symmetry": "Bg", "relative_intensity": null, "raman_active": true, "kinetic_energy": "Se 72%, Cr 28%"}, {"frequency_cm-1": 110, "symmetry": "Ag", "relative_intensity": null, "raman_active": true, "kinetic_energy": "Se 83%, Cr 17%"}, {"frequency_cm-1": 133, "symmetry": "Bu (⊥ b)", "relative_intensity": 5, "raman_active": false, "kinetic_energy": "Se 49%, Fe 46%"}, {"frequency_cm-1": 144, "symmetry": "Ag", "relative_intensity": null, "raman_active": true, "kinetic_energy": "Se 77%, Cr 23%"}, {"frequency_cm-1": 152, "symmetry": "Bu (⊥ b)", "relative_intensity": 50, "raman_active": false, "kinetic_energy": "Se 55%, Fe 44%", "motion": "stretches Fe–Se"}, {"frequency_cm-1": 153, "symmetry": "Bg", "relative_intensity": null, "raman_active": true, "kinetic_energy": "Se 99%"}, {"frequency_cm-1": 156, "symmetry": "Au (∥ b)", "relative_intensity": 20, "raman_active": false, "kinetic_energy": "Se 87%", "motion": "stretches Fe–Se"}, {"frequency_cm-1": 160, "symmetry": "Bu (⊥ b)", "relative_intensity": 1, "raman_active": false, "kinetic_energy": "Fe 52%, Se 36%", "motion": "stretches Fe–Se"}, {"frequency_cm-1": 171, "symmetry": "Ag", "relative_intensity": null, "raman_active": true, "kinetic_energy": "Se 95%"}, {"frequency_cm-1": 191, "symmetry": "Ag", "relative_intensity": null, "raman_active": true, "kinetic_energy": "Se 89%"}, {"frequency_cm-1": 212, "symmetry": "Bu (⊥ b)", "relative_intensity": 20, "raman_active": false, "kinetic_energy": "Se 72%, Fe 26%", "motion": "stretches Fe–Se"}, {"frequency_cm-1": 236, "symmetry": "Bg", "relative_intensity": null, "raman_active": true, "kinetic_energy": "Cr 72%, Se 28%", "motion": "stretches Cr–Se"}, {"frequency_cm-1": 239, "symmetry": "Ag", "relative_intensity": null, "raman_active": true, "kinetic_energy": "Cr 65%, Se 35%", "motion": "stretches Cr–Se"}, {"frequency_cm-1": 247, "symmetry": "Au (∥ b)", "relative_intensity": 80, "raman_active": false, "kinetic_energy": "Cr 69%, Se 30%", "motion": "stretches Cr–Se"}, {"frequency_cm-1": 251, "symmetry": "Bu (⊥ b)", "relative_intensity": 100, "raman_active": false, "kinetic_energy": "Cr 62%, Se 32%", "motion": "stretches Cr–Se"}, {"frequency_cm-1": 261, "symmetry": "Ag", "relative_intensity": null, "raman_active": true, "kinetic_energy": "Cr 79%, Se 21%", "motion": "stretches Cr–Se"}, {"frequency_cm-1": 286, "symmetry": "Bu (⊥ b)", "relative_intensity": 5, "raman_active": false, "kinetic_energy": "Cr 75%, Se 23%", "motion": "stretches Cr–Se"}]}, "ground_state": {"method": "r²SCAN", "program": "dft", "energy_above_hull_meV_per_atom": 23, "magnetic_order": "antiferromagnetic"}, "notes_on_the_results": {"notes": ["HSE06 gave no electronic permittivity. The response to a field didn't converge with the k-points of our usual mesh, and no finer one was run. So PBEsol stood in for HSE06, with a U of 2.8 eV on Cr and 3.5 eV on Fe. In our tests PBEsol+U's value was 8 to 34% above HSE06's in seven magnets, and 81% in one with a narrow gap, so it doesn't compare well with another crystal's in HSE06.", "The second strongest line, at 247 cm⁻¹, is 80% as strong as the strongest, so a small error could make them change places.", "The Born charges, as means over directions and each element's atoms, are 2.37 for Fe, 1.98 for Cr and −1.58 for Se. A line's dipole needn't follow from the mean Born charges, since their principal values run from 1.53 to 3.71 for Fe, from 0.65 to 2.69 for Cr and from −2.21 to −0.43 for Se.", "The remaining notes are on the crystal's structure and ground state.", "Against the structure on which the magnetic orders were first compared, the lowest one's relaxation strains the crystal by up to 2.0% and shifts atoms by up to 0.06 Å."]}, "run_times": {"this_property": ["r²SCAN finite-difference Γ-point phonons with their ground state (14 atoms, 180 k-points, spin-polarised): 30 min on 16 vCPUs (AMD EPYC).", "r²SCAN single point with Berry-phase polarisation, 15 runs (14 atoms, 10×10×10 k-mesh, spin-polarised): 7.8 to 23 min each on 32 vCPUs (AMD EPYC), summing to 3.7 h.", "HSE06 single point (14 atoms, 36 k-points, spin-polarised): 72 s on 16 vCPUs (AMD EPYC).", "HSE06 DFPT permittivity and Born charges with their ground state (14 atoms, 36 k-points, spin-polarised): 47 min on 32 vCPUs (AMD EPYC).", "PBEsol+U single point, 4 runs (14 atoms, spin-polarised): from 10 s (25 k-points, light settings) to 19 s (40 k-points) on 4 vCPUs (AMD EPYC), summing to 57 s.", "PBEsol+U single point (14 atoms, 180 k-points, spin-polarised): 24 s on 16 vCPUs (AMD EPYC).", "PBEsol+U search for the lowest filling of the orbitals, 2 runs (14 atoms, 15 k-points, spin-polarised, light settings): 10 s to 2.3 min each on 4 vCPUs (AMD EPYC).", "PBEsol+U single point with band energies, 3 runs (14 atoms, 180 k-points, spin-polarised): from 19 s (bands at 30 k-points) to 52 s (bands at 275 k-points) on 16 vCPUs (AMD EPYC), summing to 99 s.", "PBEsol+U DFPT permittivity and Born charges with their ground state (14 atoms, 180 k-points, spin-polarised): 45 min on 32 vCPUs (Intel Xeon).", "Together these used 176 vCPU-hours."]}}